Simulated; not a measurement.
{"formula": "Sr3Ga2N4", "space_group": "C2/c", "property": "band gap", "method": {"name": "HSE06, without phonons or spin–orbit coupling, but for the values that name the coupling", "program": "dft", "known_error": "In our tests on 150 semiconductors to which it gave 1 to 4 eV, HSE06 missed the measured gap by 0.3 eV on average, and was up to about 1 eV too narrow in ionic ones."}, "values": {"band_gap_eV": 2.74, "gap_type": "direct", "valence_top_at": "Γ", "conduction_bottom_at": "Γ", "least_direct_gap_eV": 2.74, "band_gap_with_spin_orbit_eV": 2.74}, "structure": {"cell": {"a": 11.239, "b": 8.712, "c": 5.76, "beta": 92.54}, "sites": [["Sr", "4e", 0, 0.1023, 0.25], ["Sr", "8f", 0.121, 0.3637, 0.5571], ["Ga", "8f", 0.2055, 0.1184, 0.9175], ["N", "8f", 0.1245, 0.3171, 0.0195], ["N", "8f", 0.1652, 0.073, 0.5866]], "relaxed_in": "r²SCAN", "starting_structure": "a calculated one from the Alexandria database"}, "ground_state": {"method": "r²SCAN", "program": "dft", "energy_above_hull_meV_per_atom": 12, "band_gap_eV": 2.15, "magnetic_order": "none"}, "notes_on_the_results": {"notes": ["Spin–orbit coupling doesn't change the gap in r²SCAN on this structure, and so is taken not to change HSE06's.", "The remaining notes are on the crystal's structure and ground state.", "The crystal lies 12 meV per atom above another structure of this formula, one from the Materials Project in space group Pnna."]}, "run_times": {"this_property": ["HSE06 single point with band energies (18 atoms, 36 k-points, bands at 3 k-points): 25 s on 16 vCPUs (AMD EPYC).", "r²SCAN+SOC single point with band energies (18 atoms, 30 k-points, with a search for the band edges over many further k-points): 16 s on 16 vCPUs (AMD EPYC).", "Together these used 11 vCPU-minutes.", "Of these, the runs added for a study of the band edges with spin–orbit coupling (methods run: r²SCAN+SOC) used 4.3 vCPU-minutes.", "A calculation may also rest on runs that weren't added for it."]}}